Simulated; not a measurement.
{"formula": "AlN", "space_group": "P6_3mc", "property": "point defect", "of": {"defect": "N vacancy", "site": ["N", "2a", 0, 0, 0.3105]}, "method": {"name": "r²SCAN supercell at one k-point, searched from several starting structures in PBEsol, corrected for its size, and set against HSE06's band edges", "program": "VASP 6.6.1, with our DFT code for the band edges and the permittivity, and pydefect 0.10.1 for the correction", "known_error": "Seven anion vacancies' levels were 0.6 eV from measured ones on average; formation energies were 0.5 eV off for Schottky and Frenkel pairs, nearly all in halides, and a like calculation of neutral oxygen vacancies was 0.8 eV off."}, "notes": ["Aligned by the mean electrostatic potential, HSE06's valence-band top lies 0.67 eV below r²SCAN's, and its conduction-band bottom 0.02 eV below r²SCAN's, whose gap is 4.66 eV with the supercell's settings. Unless it is said below, a deep level stays put while those edges move, so its depth changes by that edge's shift.", "The remaining notes are on the crystal's structure and ground state.", "A crystal with this formula and space group has been made, but this one began from another, predicted structure, and needn't have the same arrangement of atoms.", "The gap in r²SCAN is typically 20 to 30% too narrow, by our tests."], "structure": {"cell": {"a": 3.097, "c": 10.034}, "sites": [["Al", "2a", 0, 0, 0], ["Al", "2b", "1/3", "2/3", 0.2489], ["N", "2a", 0, 0, 0.3105], ["N", "2b", "1/3", "2/3", 0.0605]], "relaxed_in": "r²SCAN", "starting_structure": "a calculated one from the Open Quantum Materials Database"}, "values": {"host_band_gap_eV": 5.31, "stable_charges": [3, 2, 1, 0, -1], "transition_levels": [{"charges": "+3/+2", "above_valence_band_eV": 0.77, "below_conduction_band_eV": 4.54}, {"charges": "+2/+1", "above_valence_band_eV": 1.09, "below_conduction_band_eV": 4.22}, {"charges": "+1/0", "above_valence_band_eV": 4.14, "below_conduction_band_eV": 1.17}, {"charges": "0/-1", "above_valence_band_eV": 4.82, "below_conduction_band_eV": 0.49}], "formation_energy_with_fermi_level_at_valence_band_top_eV": {"+3": -2.94, "+2": -2.17, "+1": -1.08, "0": 3.06, "-1": 7.87, "-2": 13.36, "-3": 19.41}, "formation_energy_with_fermi_level_in_mid_gap_eV": 1.57, "growth_for_these_energies": {"favours_the_defect": "most", "chemical_potentials_from_elements_at_0_K_eV": {"N": -3.24}, "in_equilibrium_with": ["elemental Al"]}, "opposite_growth": {"chemical_potentials_from_elements_at_0_K_eV": {"N": -1.03}, "in_equilibrium_with": ["N₂ gas at 1000 K and 1 bar"], "adds_to_formation_energy_eV": 2.21}, "unpaired_electrons": {"+3": 0, "+2": 1, "+1": 0, "0": 1, "-1": 0}, "capture_of_a_carrier": {"charge_before": 0, "captures": "hole", "zero_phonon_line_eV": 4.14, "relaxation_energy_eV": 0.89, "mean_phonon_energy_meV": 67, "huang_rhys_factor": 13.2, "classical_barrier_to_nonradiative_capture_eV": 2.97, "emission_peak_if_radiative_eV": 3.25, "emission_width_at_300_K_eV": 0.62}}, "ground_state": {"method": "r²SCAN", "program": "our DFT code", "energy_above_hull_meV_per_atom": 13, "magnetic_order": "none"}, "notes_on_the_results": {"notes": ["Charges from +3 to −3 were calculated, in a supercell of 96 atoms whose images lie 10.0 Å apart. There, at one mean-value k-point, away from Γ, VASP relaxed 20 defect structures with PBEsol, and then, with r²SCAN, the best at each charge that the defect held. A relaxation stops, often at its first step in the second functional, once it is predicted to gain under 4 meV more in the first or 8 meV in the second, and that gain is counted. One that runs out of steps may have up to 50 meV left. The size correction (after Kumagai and Oba) uses a static permittivity of 7.9 to 8.5 by axis. Of two sites it is on the one that is lowest at a charge of +3, by 0.26 eV in PBEsol. Its other charges were started only there, and on another site its levels may differ.", "At a charge of +3, its 4 nearest Al (at first 1.89 Å away) move by 0.4 to 0.6 Å outwards. At a charge of +2, with one unpaired electron, its 4 nearest Al (at first 1.89 Å away) move about 0.25 Å outwards. At a charge of +1, its 4 nearest Al (at first 1.89 Å away) move about 0.1 Å outwards. At a charge of 0, with one unpaired electron, its 4 nearest Al (at first 1.89 Å away) move by under 0.05 Å on average. At a charge of −1, its 4 nearest Al (at first 1.89 Å away) move about 0.05 Å inwards.", "At a charge of 0 the defect can capture a hole from the valence-band top, which frees 4.14 eV. The atoms then move, by 1.8 amu^½ Å in mass-weighted distance, and give 0.89 eV to phonons, so the emission peaks at 3.25 eV. Of that relaxation, 0.22 eV is the correction for the cell's size, mostly for the ions' polarisation beyond it. The motion and its forces are only those within the cell. By the forces that set off that motion, the phonons' mean energy is 67 meV, and so the Huang–Rhys factor is 13. That makes the band 0.58 eV wide at half its height in the cold, and 0.62 eV at 300 K. The two states' parabolas cross 3.0 eV up, which is the classical barrier to capture without light. Any error in HSE06's gap passes into these energies. Stiff modes rule the phonons' mean energy, so the Huang–Rhys factor is a lower bound. In our tests in GaN, this method's emission peaks were 0.15 to 0.9 eV too low.", "N₂ is taken as no richer than at 1000 K and 1 bar, and all else is at 0 K. With the Fermi level less than 1.09 eV above the valence-band top its energy is below zero, so it would form until it had pushed the Fermi level back.", "The size correction reaches 2.1 eV, so the energy at a charge of +3 and −3 is less sure. HSE06 often makes so wide a gap too narrow, by a few tenths of an eV or, in the widest, by over 2 eV, so levels may lie further from one edge or both than is given, and one just inside the true gap may be missed. The edges' error also passes into the formation energies of charged states, and of those with a shallow or localised carrier.", "The remaining notes are on the crystal's structure and ground state.", "The crystal lies 13 meV per atom above another structure of this formula, a measured one (COD 9008860) in space group P6_3mc too but with its atoms arranged differently."]}, "run_times": {"this_property": ["Our DFT code, r²SCAN single point (8 atoms, 192 k-points): 7 s on 4 vCPUs (AMD EPYC).", "Our DFT code, HSE06 single point (8 atoms, 72 k-points): 8 s on 16 vCPUs (AMD EPYC).", "Our DFT code, r²SCAN single point with band energies (8 atoms, 300 k-points, bands at 4 k-points): 7 s on 4 vCPUs (AMD EPYC).", "Our DFT code, r²SCAN DFPT Γ-point phonons, permittivity and Born charges with their ground state (8 atoms, 192 k-points, further k-points of its own for the field's response): 11 s on 16 vCPUs (AMD EPYC).", "pydefect, finite-size charge corrections, 25 runs: 2 s each on 4 vCPUs, summing to 50 s.", "Its runs, timed or not, include those on the perfect crystal, and any on an element, but not those behind its hull of competing phases."]}}